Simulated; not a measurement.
{"formula": "Rb3Na2MgF9", "space_group": "P-3m1", "property": "magnetic ground state among collinear orders", "method": {"name": "r²SCAN", "program": "dft", "known_error": "On oxides and halides that come out as metals without a U in our tests, it told rightly whether a magnet has a net moment or is an antiferromagnet in 25 of 44, and gave moments to 32 of 38 that have no magnetic order. Its competing phases and elements may have used any of our builds. Put on one zero, their energies agreed within 0.13 meV per atom in nine of ten, but about one magnetic run in fifty ended in another state."}, "notes": ["The moments are spins alone, and a site's is that within a sphere whose radius is about 0.4 of its atom's shortest bond.", "A label such as F1 counts that element's sites, in the structure's order.", "r²SCAN can give a metal moments that are too large, or that the real one lacks, and can choose the wrong order."], "caution": "Some of these results are doubtful; see the notes after them.", "values": {"magnetic_order": "ferromagnetic", "kind_of_order_is_decided_in_this_method": true, "net_moment_μB_per_formula_unit": 2.0, "magnetisation_T": 0.1, "site_moments_μB": {"F1": 0.35, "F2": 0.15}, "spin_polarisation_at_fermi_level_percent": -100, "whole_band_gap_of_the_insulating_spin_eV": 8.33, "list_of_orders": [{"order": "parallel spins", "energy_meV_per_magnetic_atom": 0}, {"order": "spins opposed in none of the F1–F1 pairs at 2.97 Å and all at 7.68 Å", "energy_meV_per_magnetic_atom": 21}, {"order": "spins opposed in 1/3 of the F1–F1 pairs at 2.97 Å and none at 7.68 Å", "energy_meV_per_magnetic_atom": 34}, {"order": "spins opposed in 1/3 of the F1–F1 pairs at 2.97 Å and all at 7.68 Å", "energy_meV_per_magnetic_atom": 34}]}, "structure": {"cell": {"a": 5.931, "c": 7.679}, "sites": [["Rb", "1a", 0, 0, 0], ["Rb", "2d", "1/3", "2/3", 0.3316], ["Na", "2d", "1/3", "2/3", 0.8101], ["Mg", "1b", 0, 0, 0.5], ["F", "3e", 0.5, 0, 0], ["F", "6i", 0.1551, 0.8449, 0.6497]], "relaxed_in": "r²SCAN", "starting_structure": "a calculated one from the Alexandria database"}, "ground_state": {"method": "r²SCAN", "program": "dft", "energy_above_hull_meV_per_atom": 64}, "notes_on_the_results": {"notes": ["By their coarse meshes of k-points, the list's energies can be several meV off.", "The polarisation is averaged over about 0.1 eV, and is negative since it favours the minority spin.", "This is the lowest state found from seven collinear starts. The list's distances and energies, per magnetic atom, are from rougher runs with fewer k-points, on the structure relaxed from parallel spins. With the two compared states relaxed and with the full k-points, the best other state lies 19.2 meV per magnetic atom higher. The list leaves out further states, from +51 up. The atoms that count as magnetic here are 1/3 of the F.", "The ground state's Fermi level lies about 0.2 eV below a gap of about 7.8 eV, with 2 holes between them for every 15 atoms. It is a half-metal, with its gap in the majority spin. The crystal's carriers and moments are those of holes in its anions' p bands. A functional without exact exchange spreads such holes too far, and so can a hybrid on the same symmetric structure. A real crystal would probably trap them, on single anions or in bonds between two, and not be a magnetic metal."]}}